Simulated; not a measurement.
{"molecule": "Zn(NHMe)2", "what": "The cross section and rate for the ionisation of bis(methylamido)zinc by electrons, with its polarisability, in the gas", "formula": "C2H8N2Zn", "ligands": {"NHMe": "methylamido"}, "about": "Each species is calculated as one molecule in vacuum, in its lowest form found. Molecules are chosen to fill series, and some have never been made.", "series": ["The ions of M(NHMe)2, in the gas", "The ions of Zn(NHMe)X, in the gas", "The ions of ZnX2, in the gas", "The ions of ZnH₂₋ₙ(NHMe)ₙ, in the gas", "The ions of ZnMe₂₋ₙ(NHMe)ₙ, in the gas", "The ions of ZnEt₂₋ₙ(NHMe)ₙ, in the gas"], "method": {"structure": "The lowest form found of the neutral, a singlet, from starts that the learned potential OrbMol-v2 proposed. It was relaxed in ωB97X-D3(BJ), in PySCF.", "cross_section": "The binary-encounter-Bethe (BEB) model of Kim and Rudd (Phys. Rev. A 50, 3954), a formula with no fitted constant, on the binding and kinetic energies of Hartree–Fock orbitals from PySCF 2.15.1. Those are in def2-TZVP. The level with the largest share (100%) of the orbital that ωB97X-D3(BJ)'s ion lacks is moved to ωB97M-V's vertical ionisation energy, as is any that lies above that, and the others keep Hartree–Fock's energies, which are often too deep. The rates depend strongly on those levels, so they're rougher than the peak. It's the total over all the ions that a collision gives, but leaves out excitation followed by autoionisation. Orbitals of like energies are listed together. Atoms beyond Ne have that basis uncontracted, and SBKJC core potentials, after Huo and Kim (Chem. Phys. Lett. 319, 576). Ionisation from those cores is left out.", "on_G₀W₀'s_levels": "The same sum, on ωB97X-D3(BJ)'s orbitals in that basis, with their binding energies from PySCF's G₀W₀ (density-fitted, by analytic continuation), and with no level moved. Each estimates a band of the photoelectron spectrum, without spin–orbit coupling, though beyond about 20 eV a real band often breaks up into satellites. Levels that DFT puts deeper than 40 eV only keep DFT's energies, and are marked so. A level's make-up is Löwdin's, in the free atoms' orbitals.", "dipole_and_polarisability": "ωB97M-V without its VV10 term, in PySCF, with all electrons in x2c-TZVPPall and diffuse functions. The polarisability is the electronic part alone, from the dipole in small static fields."}, "checks_against_measurements": ["On 13 measured peak cross sections of main-group molecules (etchants, CO2 and halides of Si, Ga, Ge and Sn), BEB on Hartree–Fock's levels is off by a mean of 1.54 Å² (20.6%), and it misses the limits that were set beforehand (20% in values, 50% in their differences, and 85% of those with the right sign). Its mean signed error is -9.8%, and its largest is 3.71 Å². Its differences between related molecules are 38% off, and 10 of the 11 that are clearly not zero have the right sign. On those 13, BEB on G₀W₀'s levels is off by 22.7%, and misses the limits too. On 7 more (alcohols, oxides of nitrogen and C2H2), which are too few to judge, the two are off by 12.5% and 20.6%, or 16.1% and 19.5% with a rough value for SiMe4.", "The rates, and the cross sections away from the peak, aren't checked.", "On 240 measured photoelectron bands up to 20 eV, of 50 small closed-shell molecules with no metal (matched in order), G₀W₀ is off by a mean of 0.24 eV (1.6%) and at most 1.0 eV, which passes the limit of 3% that was set beforehand. On 58 measured first bands of closed shells, many with heavy atoms, G₀W₀ is off by a mean of 0.15 eV (1.3%) and at most 0.5 eV, which passes the limit of 3% that was set beforehand. Radicals' aren't checked.", "On 16 measured polarisabilities (of hydrides, halides, three metallocenes and OsO4), ωB97M-V is off by a mean of 0.31 Å³ (3.6%), which passes the limit of 6% that was set beforehand, as do its trends. It had no case like this one, so this counts as unchecked."], "vertical_ionisation_energy_eV": {"ωB97M-V": 8.2, "PBE0-D3(BJ)": 7.83, "r²SCAN-D4": 7.56, "B2GP-PLYP-D3(BJ)": 8.18, "CCSD(T)": 8.26}, "Hartree–Fock_orbitals_[binding_eV,kinetic_eV,electrons]": [[9.2, 44.1, 4, "moved to the ionisation energy"], [12.2, 40.4, 2], [12.6, 47.5, 2], [14.7, 37.2, 2], [14.8, 44.1, 2], [15.3, 28.2, 4], [16.6, 36.6, 2], [16.6, 49.2, 2], [20.8, 235.1, 2], [21.3, 295.4, 8], [23.5, 41.3, 2], [23.9, 61.7, 2], [30.5, 48.9, 4], [105.8, 151.2, 6], [158.1, 79.2, 2], [305.8, 436.0, 4], [422.0, 601.9, 4]], "BEB_cross_section_Å²": {"10 eV": 0.626, "12 eV": 1.3, "15 eV": 2.5, "20 eV": 5.21, "30 eV": 9.22, "50 eV": 12.8, "70 eV": 13.7, "100 eV": 13.5, "200 eV": 11.1, "500 eV": 6.88, "1000 eV": 4.3}, "its_peak": {"eV": 78, "Å²": 13.7}, "BEB_rate_coefficient_for_Maxwellian_electrons_m³_per_s": {"kT = 2 eV": {"value": 6.9e-16, "with_the_methods'_highest_and_lowest_ionisation_energies": [6.7e-16, 1e-15]}, "kT = 3 eV": {"value": 4.1e-15, "with_the_methods'_highest_and_lowest_ionisation_energies": [4e-15, 5.4e-15]}, "kT = 5 eV": {"value": 2.1e-14, "with_the_methods'_highest_and_lowest_ionisation_energies": [2.1e-14, 2.5e-14]}, "kT = 10 eV": {"value": 9.8e-14, "with_the_methods'_highest_and_lowest_ionisation_energies": [9.7e-14, 1.1e-13]}}, "on_G₀W₀'s_levels": {"G₀W₀_levels_[binding_eV,kinetic_eV,electrons,make-up]": [[8.4, 48.0, 4, "82% N 2p"], [11.5, 41.8, 2, "55% N 2p, 21% H 1s"], [12.0, 59.2, 2, "30% N 2p, 23% H 1s"], [13.9, 43.1, 2, "37% C 2p, 36% N 2p"], [13.9, 64.1, 2, "32% C 2p, 29% N 2p"], [14.4, 33.2, 4, "54% C 2p, 30% H 1s"], [15.2, 94.4, 2, "31% C 2p, 25% N 2p"], [15.5, 68.9, 2, "33% N 2p, 31% C 2p"], [16.8, 305.0, 4, "100% Zn 3d"], [16.9, 259.3, 4, "84% Zn 3d"], [17.3, 186.2, 2, "60% Zn 3d, 27% N 2p"], [21.2, 40.4, 2, "35% H 1s, 29% C 2s"], [21.3, 47.9, 2, "33% H 1s, 30% C 2s"], [26.4, 49.3, 4, "50% N 2s"], [90.2, 150.5, 6, "100% Zn 3p", "DFT's"], [137.5, 78.8, 2, "99% Zn 3s", "DFT's"], [279.8, 435.6, 4, "99% C 1s", "DFT's"], [391.1, 601.5, 4, "100% N 1s", "DFT's"]], "BEB_cross_section_Å²": {"10 eV": 0.498, "12 eV": 1.15, "15 eV": 2.5, "20 eV": 5.36, "30 eV": 9.57, "50 eV": 13.3, "70 eV": 14.3, "100 eV": 14.3, "200 eV": 12.0, "500 eV": 7.5, "1000 eV": 4.72}, "its_peak": {"eV": 82, "Å²": 14.4}, "BEB_rate_coefficient_for_Maxwellian_electrons_m³_per_s": {"kT = 2 eV": 6.1e-16, "kT = 3 eV": 3.9e-15, "kT = 5 eV": 2.1e-14, "kT = 10 eV": 1e-13}, "agreement": "Its first level, at 8.39 eV, is 2% above ωB97M-V's vertical ionisation energy. Its peak is 5% above that on Hartree–Fock's levels, and its rate at kT = 3 eV is 5% below theirs."}, "in_ωB97M-V": {"dipole_moment_D": 0.29, "mean_polarisability_Å³": 10.4}, "atoms_in_ωB97X-D3(BJ)_Å": "Zn 0.000 0.000 0.000; C -1.613 -2.404 -0.340; N -1.489 -1.012 0.054; H -1.908 -3.063 0.500; H -0.649 -2.784 -0.715; H -2.350 -2.555 -1.152; H -2.355 -0.630 0.398; C 1.938 1.835 -1.174; N 1.492 1.006 -0.068; H 2.930 1.533 -1.562; H 1.999 2.908 -0.909; H 1.233 1.759 -2.018; H 2.117 1.048 0.721", "run_times": ["ωB97X-D3(BJ) relaxations of a neutral species, with its vibrations, and its single points in four functionals and with spin–orbit coupling, and its ions at that structure, its Hartree–Fock orbitals and its dipole in small fields, in PySCF (13 atoms): 496 s on 4 vCPUs (AMD EPYC).", "ωB97X-D3(BJ) single points of a neutral and its cation, with the neutral's Hartree–Fock orbitals and G0W0 levels, in PySCF (13 atoms): 94 s on 4 vCPUs (AMD EPYC)."]}